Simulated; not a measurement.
{"formula": "Ni2MnSnO6", "space_group": "R3", "property": "effective masses", "method": {"name": "r²SCAN+U without spin–orbit coupling or phonons, as the bare bands' conductivity masses, averaged over each edge's carriers at 300 K", "program": "The DFT code and BoltzTraP2 26.3.1"}, "notes": ["A carrier's mass is the harmonic mean over directions.", "The distance to the next band is the least at one k-point, among the states within 0.1 eV of the edge.", "A density-of-states mass is that of one band with both spins which would hold as many carriers.", "The moments are held in their order, which a real crystal may have lost at 300 K. Another order, even of nearly the same energy, can halve or double a heavy mass.", "These masses can depend strongly on the U, and with the same U two codes differed by a quarter in one of our tests. Real carriers in such a crystal may hop as small polarons, which are left out.", "Coordinates of k are in the reciprocal axes of the conventional cell.", "The remaining notes are on the crystal's structure and ground state.", "In our tests on oxides, the gap in r²SCAN with a U missed measured ones by 0.5 eV on average, and was about as often too wide as too narrow.", "r²SCAN+U can choose the wrong magnetic order, or give one to a crystal that really has none."], "caution": "Some of these results are doubtful; see the notes after them.", "values": {"electron_mass_mₑ": 2.1, "electron_masses_by_direction_mₑ": {"in the ab plane": 2.7, "along c": 1.4}, "electron_density_of_states_mass_mₑ": 3.6, "effective_density_of_conduction_states_at_300_K_per_cm3": 1.7e+20, "conduction_bottom_at": "zone-boundary point k = (0, 0.5, 1)", "distance_to_the_next_conduction_band_of_its_spin_eV": 0.55, "distance_to_the_conduction_bottom_of_the_other_spin_eV": 0.98, "hole_mass_mₑ": 5.4, "hole_masses_by_direction_mₑ": {"in the ab plane": 6.0, "along c": 4.5}, "hole_density_of_states_mass_mₑ": 11, "effective_density_of_valence_states_at_300_K_per_cm3": 8.6e+20, "valence_top_at": "near k = (0.42, 0.13, 0.67)", "distance_to_the_next_valence_band_of_its_spin_eV": 0.06, "distance_to_the_valence_top_of_the_other_spin_eV": 0.1}, "structure": {"cell": {"a": 5.086, "c": 13.675}, "sites": [["Ni", "3a", 0, 0, 0], ["Ni", "3a", 0, 0, 0.4973], ["Mn", "3a", 0, 0, 0.699], ["Sn", "3a", 0, 0, 0.204], ["O", "9b", 0.0331, 0.6931, 0.7674], ["O", "9b", 0.0436, 0.3721, 0.2722]], "relaxed_in": "r²SCAN+U (U = 2.4 eV on Ni and 1.7 eV on Mn)", "starting_structure": "a calculated one from the Alexandria database"}, "ground_state": {"method": "r²SCAN+U", "program": "dft", "energy_above_hull_meV_per_atom": 64, "magnetic_order": "ferrimagnetic"}, "notes_on_the_results": {"on_the_method": {"known_error": "We have no test on magnets or on bands as narrow as its holes', whose masses depend strongly on the functional and the U, and whose real carriers often hop as small polarons."}}, "run_times": {"this_property": ["r²SCAN+U single point with band energies, 6 runs (10 atoms, 432 k-points, spin-polarised): from 9 s (bands at 1 k-point) to 31 s (bands at 320 k-points) on 16 vCPUs (AMD EPYC), summing to 2.1 min.", "BoltzTraP2, band interpolation and Boltzmann transport (10 atoms, 6 bands, 559 irreducible k-points): 11 s on 4 vCPUs (Intel Xeon).", "Together these used 34 vCPU-minutes."]}}